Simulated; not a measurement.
{"series": "the reactions of one O vacancy (at O73, a vacancy of O) in a stack of amorphous Al₂O₃ on amorphous In₃GaZn₂O₈, by the reagent", "what_changes": "the reagent", "about": "These values are gathered from the members' own records, and the series may have further members that aren't given here. A pair of members is compared in the methods that have both. The methods disagree on it if two put it in opposite orders, each by more than any stated margin, and it's otherwise too close to tell if one is within that margin. Signs are counted likewise. A percentage is null where the mean size is within the margin. Agreement between methods doesn't show that they're right.", "quantities": [{"quantity": "the barrier from the start, in eV", "methods_and_checks": ["Plane-wave PAW DFT, with waves that fade out about a cutoff of 510 eV and end at 561, the one k-point (¼, ¼, ¼) and 0.01 eV of Gaussian smearing. A learned potential proposed each route, and r²SCAN and HSE06 each relaxed its ends and its elastic band, unless a member's note says otherwise. The other hybrids are single points on HSE06's path, and the other functionals on r²SCAN's. Each member has its own lowest route, so the partner atoms can differ, as well as what the series changes. A route has a start and an end. Each is this route's own local minimum, with the reactants or the products side by side, and their lowest form can lie well under it. Against 10 measured activation energies of H₂'s reaction with dangling bonds and of the H's loss, with zero-point terms, HSE06 was 0.35 eV off on average (16% of their size). That missed our marks, but beat predicting no change between like cases. The others' mean misses were: HISS 0.36 eV (17%), r²SCAN 0.39 eV (18%). At the Si and Ge of a channel, its barriers counted from H₂ in the gas were on average 0.33 eV too low (21%), and its energies to free an H atom 0.48 eV too high (18%). Some of the measured barriers count from H₂ dissolved in the oxide, which could move that first error by 0.1 eV (6%) either way. Those are all in Si, SiGe, SiC or SiO₂, and no other material's, passivant's or step's energy was checked."], "members": [{"member": "H that leaves", "note": "The step is H in the O vacancy → the vacancy + H on a nearby anion, in a cell of charge +1. In r²SCAN another route's end, with the products placed otherwise, lies 0.29 eV under this one's, so the barrier from there is that much higher.", "HSE06": 2.89, "HISS": 3.11, "r²SCAN": 3.02}, {"member": "a proton that strips its H", "note": "The step is H in the O vacancy + H on a nearby anion → the vacancy + H₂, in a cell of charge +2. In r²SCAN another route's start, with the reactants placed otherwise, lies 0.14 eV under this one's, so the barrier from there is that much higher. The two paths differ in whether Zn46–O92 and In35–O65 change, so some of the functionals' spread may come from that.", "HSE06": 0.81, "HISS": 0.88, "r²SCAN": 0.7}], "agreement": {"margin": 0.05, "all methods": {"on_each_member's_sign": {"agree": 2, "disagree": 0}, "on_each_pair's_order": {"agree": 1, "disagree": 0}}, "HISS against HSE06": {"on_each_member's_sign": {"agree": 2, "disagree": 0}, "on_each_pair's_order": {"agree": 1, "disagree": 0}, "mean_difference": 0.145, "mean_absolute_difference_as_percent_of_the_mean_size": 7.8, "mean_absolute_difference_in_changes_between_members_as_percent_of_their_mean_size": 7.2}, "r²SCAN against HSE06": {"on_each_member's_sign": {"agree": 2, "disagree": 0}, "on_each_pair's_order": {"agree": 1, "disagree": 0}, "mean_difference": 0.01, "mean_absolute_difference_as_percent_of_the_mean_size": 6.5, "mean_absolute_difference_in_changes_between_members_as_percent_of_their_mean_size": 11.5}}}, {"quantity": "the reverse barrier, in eV", "methods_and_checks": ["Plane-wave PAW DFT, with waves that fade out about a cutoff of 510 eV and end at 561, the one k-point (¼, ¼, ¼) and 0.01 eV of Gaussian smearing. A learned potential proposed each route, and r²SCAN and HSE06 each relaxed its ends and its elastic band, unless a member's note says otherwise. The other hybrids are single points on HSE06's path, and the other functionals on r²SCAN's. Each member has its own lowest route, so the partner atoms can differ, as well as what the series changes. A route has a start and an end. Each is this route's own local minimum, with the reactants or the products side by side, and their lowest form can lie well under it. Against 10 measured activation energies of H₂'s reaction with dangling bonds and of the H's loss, with zero-point terms, HSE06 was 0.35 eV off on average (16% of their size). That missed our marks, but beat predicting no change between like cases. The others' mean misses were: HISS 0.36 eV (17%), r²SCAN 0.39 eV (18%). At the Si and Ge of a channel, its barriers counted from H₂ in the gas were on average 0.33 eV too low (21%), and its energies to free an H atom 0.48 eV too high (18%). Some of the measured barriers count from H₂ dissolved in the oxide, which could move that first error by 0.1 eV (6%) either way. Those are all in Si, SiGe, SiC or SiO₂, and no other material's, passivant's or step's energy was checked."], "members": [{"member": "H that leaves", "note": "The step is H in the O vacancy → the vacancy + H on a nearby anion, in a cell of charge +1. In r²SCAN another route's end, with the products placed otherwise, lies 0.29 eV under this one's, so the barrier from there is that much higher.", "HSE06": 0.53, "HISS": 0.53, "r²SCAN": 0.46}, {"member": "a proton that strips its H", "note": "The step is H in the O vacancy + H on a nearby anion → the vacancy + H₂, in a cell of charge +2. In r²SCAN another route's start, with the reactants placed otherwise, lies 0.14 eV under this one's, so the barrier from there is that much higher. The two paths differ in whether Zn46–O92 and In35–O65 change, so some of the functionals' spread may come from that.", "HSE06": 0.72, "HISS": 0.91, "r²SCAN": 0.6}], "agreement": {"margin": 0.05, "all methods": {"on_each_member's_sign": {"agree": 2, "disagree": 0}, "on_each_pair's_order": {"agree": 1, "disagree": 0}}, "HISS against HSE06": {"on_each_member's_sign": {"agree": 2, "disagree": 0}, "on_each_pair's_order": {"agree": 1, "disagree": 0}, "mean_difference": 0.095, "mean_absolute_difference_as_percent_of_the_mean_size": 15.2, "mean_absolute_difference_in_changes_between_members_as_percent_of_their_mean_size": 100.0}, "r²SCAN against HSE06": {"on_each_member's_sign": {"agree": 2, "disagree": 0}, "on_each_pair's_order": {"agree": 1, "disagree": 0}, "mean_difference": -0.095, "mean_absolute_difference_as_percent_of_the_mean_size": 15.2, "mean_absolute_difference_in_changes_between_members_as_percent_of_their_mean_size": 26.3}}}, {"quantity": "the reaction energy, in eV", "methods_and_checks": ["Plane-wave PAW DFT, with waves that fade out about a cutoff of 510 eV and end at 561, the one k-point (¼, ¼, ¼) and 0.01 eV of Gaussian smearing. A learned potential proposed each route, and r²SCAN and HSE06 each relaxed its ends and its elastic band, unless a member's note says otherwise. The other hybrids are single points on HSE06's path, and the other functionals on r²SCAN's. Each member has its own lowest route, so the partner atoms can differ, as well as what the series changes. A route has a start and an end. Each is this route's own local minimum, with the reactants or the products side by side, and their lowest form can lie well under it. Against 10 measured activation energies of H₂'s reaction with dangling bonds and of the H's loss, with zero-point terms, HSE06 was 0.35 eV off on average (16% of their size). That missed our marks, but beat predicting no change between like cases. The others' mean misses were: HISS 0.36 eV (17%), r²SCAN 0.39 eV (18%). At the Si and Ge of a channel, its barriers counted from H₂ in the gas were on average 0.33 eV too low (21%), and its energies to free an H atom 0.48 eV too high (18%). Some of the measured barriers count from H₂ dissolved in the oxide, which could move that first error by 0.1 eV (6%) either way. Those are all in Si, SiGe, SiC or SiO₂, and no other material's, passivant's or step's energy was checked."], "members": [{"member": "H that leaves", "note": "The step is H in the O vacancy → the vacancy + H on a nearby anion, in a cell of charge +1. In r²SCAN another route's end, with the products placed otherwise, lies 0.29 eV under this one's, so the barrier from there is that much higher.", "HSE06": 2.37, "HISS": 2.58, "r²SCAN": 2.56}, {"member": "a proton that strips its H", "note": "The step is H in the O vacancy + H on a nearby anion → the vacancy + H₂, in a cell of charge +2. In r²SCAN another route's start, with the reactants placed otherwise, lies 0.14 eV under this one's, so the barrier from there is that much higher. The two paths differ in whether Zn46–O92 and In35–O65 change, so some of the functionals' spread may come from that.", "HSE06": 0.09, "HISS": -0.04, "r²SCAN": 0.1}], "agreement": {"margin": 0.05, "all methods": {"on_each_member's_sign": {"agree": 1, "disagree": 0, "too_close_to_tell": 1}, "on_each_pair's_order": {"agree": 1, "disagree": 0}}, "HISS against HSE06": {"on_each_member's_sign": {"agree": 1, "disagree": 0, "too_close_to_tell": 1}, "on_each_pair's_order": {"agree": 1, "disagree": 0}, "mean_difference": 0.04, "mean_absolute_difference_as_percent_of_the_mean_size": 13.8, "mean_absolute_difference_in_changes_between_members_as_percent_of_their_mean_size": 14.9}, "r²SCAN against HSE06": {"on_each_member's_sign": {"agree": 2, "disagree": 0}, "on_each_pair's_order": {"agree": 1, "disagree": 0}, "mean_difference": 0.1, "mean_absolute_difference_as_percent_of_the_mean_size": 8.1, "mean_absolute_difference_in_changes_between_members_as_percent_of_their_mean_size": 7.9}}}]}